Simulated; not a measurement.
{"formula": "MnMoF6", "space_group": "P-1", "property": "refractive index and optical absorption", "method": {"name": "r²SCAN+U by independent particles, moved to HSE06's gap, without excitons, local fields, phonons or spin–orbit coupling", "program": "our DFT code", "known_error": "We have no test on magnets, and in our tests on 54 other crystals with direct gaps over 1.2 eV, it missed the refractive index measured below the gap by 3% on average."}, "notes": ["Those differ slightly, which adds to the error of any difference between the runs, and can by itself fail a check.", "In a magnet one shift for all transitions is crude, and those within an ion's own shell, which colour many such crystals, are missing.", "The onsets share the error of HSE06's gap. In our tests on 44 magnetic insulators of 3d metals, HSE06 missed the measured gap, mostly an edge of absorption, by 0.7 eV on average, and was usually too wide.", "The remaining notes are on the crystal's structure and ground state.", "The gap in r²SCAN+U may be too narrow, but a U on Mo or W can also open a gap in a crystal that is really a metal.", "r²SCAN+U can choose the wrong magnetic order, or give one to a crystal that really has none.", "With a U, an order of the d orbitals can distort a crystal far more than it really does."], "caution": "The crystal's structure or ground state is in some doubt; see the notes after the results.", "values": {"refractive_index_at_long_wavelengths": 1.61, "electronic_permittivity": 2.58, "refractive_index_at_589_nm": 1.67, "refractive_index_at_589_nm_by_polarisation": {"at 39° from b": 1.59, "at 32° from a": 1.63, "at 41° from c": 1.79}, "birefringence_at_long_wavelengths": 0.09, "birefringence_at_589_nm": 0.203, "abbe_number": null, "onset_of_direct_absorption_at_1_per_μm_eV": 2.36, "onset_above_band_gap_eV": 0.08, "onset_of_direct_absorption_at_10_per_μm_eV": 4.0, "direct_absorption_at_589_nm_per_μm": 0, "efficiency_of_an_ideal_solar_cell_0.5_μm_thick_by_direct_absorption_percent": 11.8}, "structure": {"cell": {"a": 5.189, "b": 5.231, "c": 5.658, "alpha": 62.96, "beta": 62.72, "gamma": 60.74}, "sites": [["Mn", "1a", 0, 0, 0], ["Mo", "1h", 0.5, 0.5, 0.5], ["F", "2i", 0.1377, 0.7321, 0.7412], ["F", "2i", 0.2565, 0.614, 0.2659], ["F", "2i", 0.3822, 0.1266, 0.7461]], "relaxed_in": "r²SCAN+U (U = 1.7 eV on Mn and 2.7 eV on Mo)", "starting_structure": "a calculated one from the Open Quantum Materials Database"}, "ground_state": {"method": "r²SCAN+U", "program": "our DFT code", "energy_above_hull_meV_per_atom": 0, "magnetic_order": "antiferromagnetic", "kind_of_order_is_decided_in_this_method": false}, "repeats": [{"of": "an absorption spectrum", "report": ["Where the record gives no value, any figure that this repeat has for it isn't a value either.", "Optical spectrum by independent particles, in VASP with r²SCAN+U, on the structure that r²SCAN+U relaxed in our DFT code, without excitons, local fields, phonons or spin–orbit coupling. It takes from our DFT code what the highest bands add to ε₁. VASP's own direct gap at our DFT code's k-point is 1.86 eV, against 1.82 in our DFT code. VASP's spectrum is moved to the first run's gaps in HSE06, which weren't repeated here.", "It gives: Kane energy of the transition across the least direct gap, 0.04 eV; photon energy at which absorption reaches 1 per μm, 2.36 eV; height of the onset of absorption above the band gap, 0.08 eV; absorption coefficient at 589 nm, 0.00 per μm; refractive index at 589 nm, 1.67; birefringence at 589 nm, 0.201; electronic permittivity by independent particles, 2.58; long-wave birefringence by independent particles, 0.086; limiting solar efficiency of a film 500 nm thick, 11.5%."]}], "notes_on_the_results": {"notes": ["Every transition is moved up by 0.53 eV, which makes the least direct gap 2.35 eV, as in HSE06. The band gap in HSE06 is 2.28 eV, and without phonons nothing is absorbed between the two.", "The transition across r²SCAN+U's least direct gap is weak: its Kane energy 2|p|²/m is 0.04 eV, as a mean over polarisations. No transition at that point up to 3.0 eV higher has a mean Kane energy of 1 eV.", "Some polarisation reaches 1 per μm at 2.35 eV, and each has done so by 4.54 eV. But they don't all reach it at once until 5.64 eV.", "Up to 9 eV, the mean ε₂, smoothed, has 6 peaks, of which the lowest in energy and the most prominent are 0.46 at 2.5 eV, 0.43 at 4.7 eV, 1.7 at 6.4 eV and 1.6 at 8.0 eV.", "The mean index doesn't rise from 656 nm to 486, where it is 1.65 and 1.58, so it has no Abbe number.", "Sunlight (AM1.5G) offers 9.3 mA/cm² above the band gap of 2.28 eV, of which a film 500 nm thick on a mirror, with no reflection at its front, absorbs 6.5 by direct transitions. With only the radiative loss of a perfect absorber with that gap, a film's efficiency would be 11.8%.", "The remaining notes are on the crystal's structure and ground state.", "The crystal's relaxation began in space group Fm-3m with 8 atoms in the primitive cell, and didn't keep that symmetry.", "The magnetic order is undecided, since the order that was lowest in rougher runs has no final run on this structure.", "The pattern of the opposed spins is in doubt, since the order that was lowest in rougher runs seems to lack a change of structure by which the ground state gained."]}, "run_times": {"this_property": ["Our DFT code, HSE06 single point with band energies (16 atoms, 32 k-points, bands at 1 k-point, spin-polarised): 43 s on 16 vCPUs (AMD EPYC).", "Our DFT code, PBEsol+U single point, 2 runs (16 atoms, 12 k-points, spin-polarised): 8 to 10 s each on 4 vCPUs (AMD EPYC).", "Our DFT code, PBEsol+U search for the lowest filling of the orbitals (16 atoms, 12 k-points, spin-polarised, light settings): 40 s on 4 vCPUs (AMD EPYC).", "Our DFT code, HSE06 single point with band energies (16 atoms, 32 k-points, bands at 1 k-point, spin-polarised): 3.6 min on 16 vCPUs (AMD EPYC).", "Our DFT code, r²SCAN+U single point with independent-particle optics, 2 runs (16 atoms, 192 k-points, spin-polarised): 73 s (1 k-point for the optics, 44 empty bands) and 24 min (69 empty bands) on 16 vCPUs (AMD EPYC).", "Together these used 8.0 vCPU-hours."]}}